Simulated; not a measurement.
{"formula": "V5Ge3B", "space_group": "P6_3/mcm", "property": "shifts of the vibrations at Γ with pressure", "method": {"name": "harmonic modes at Γ, from force constants by displacements in r²SCAN, in cells with 2% less and more volume, with the shape and atoms relaxed, in the same magnetic order", "program": "The DFT code, with our own scripts for the modes and their slopes", "known_error": "In our only test on a metal, Sb, the slope was nearly twice the measured one, while in 14 insulators without moments, half of 62 measured slopes, all under 10 cm⁻¹ per GPa, were met within 0.4."}, "notes": ["A Grüneisen parameter is −d ln ν/d ln V, and a slope is that times the frequency over the bulk modulus, both at zero pressure and 0 K.", "In our tests, two codes' Grüneisen parameters differed by up to 0.15 for lines above 170 cm⁻¹, and mostly by up to 0.4 for those from 90 to 150, and none under 90 was compared. For a line near 90 cm⁻¹ that pressure softens fast, they were −5.9 and −4.4.", "In our tests on 20 non-magnetic metals in r²SCAN, 1.5 times the k-points along each axis changed the highest line's Grüneisen parameter by 3% or less in 18, and by 10 and 14% in the other two.", "The magnetic order lowers the symmetry, and so splits some lines. Their means are given.", "The k-points can move a metal's low modes far: in our tests a denser mesh raised one by half in one metal, and made a large imaginary one real in another."], "caution": "Some of these results are doubtful; see the notes after them.", "structure": {"cell": {"a": 7.344, "c": 4.902}, "sites": [["V", "4d", "1/3", "2/3", 0], ["V", "6g", 0.2416, 0, 0.25], ["Ge", "6g", 0.5997, 0, 0.25], ["B", "2b", 0, 0, 0]], "relaxed_in": "r²SCAN", "starting_structure": "a calculated one from the Materials Project"}, "values": {"highest_mode_slope_cm-1_per_GPa": 3.3, "highest_mode_gruneisen_parameter": 0.72, "least_gruneisen_parameter_of_modes_from_50_cm-1": null, "modes": [{"frequency_cm-1": 118, "symmetry": "B1u", "allowed_in": "neither Raman nor infrared", "gruneisen_parameter": -4.7, "slope_cm-1_per_GPa": -4.1, "kinetic_energy_and_motion": "V 63%, Ge 20%, B 17%"}, {"frequency_cm-1": 145, "symmetry": "E2u", "allowed_in": "neither Raman nor infrared", "gruneisen_parameter": 1.1, "slope_cm-1_per_GPa": 1.1, "kinetic_energy_and_motion": "Ge 82%, V 17%"}, {"frequency_cm-1": 154, "symmetry": "E1u", "allowed_in": "infrared", "gruneisen_parameter": 0.2, "slope_cm-1_per_GPa": 0.2, "kinetic_energy_and_motion": "V 51%, Ge 46%"}, {"frequency_cm-1": 157, "symmetry": "E1g", "allowed_in": "Raman", "gruneisen_parameter": 0.5, "slope_cm-1_per_GPa": 0.6, "kinetic_energy_and_motion": "Ge 79%, V 21%"}, {"frequency_cm-1": 159, "symmetry": "E2g", "allowed_in": "Raman", "gruneisen_parameter": 0.3, "slope_cm-1_per_GPa": 0.4, "kinetic_energy_and_motion": "Ge 63%, V 37%"}, {"frequency_cm-1": 165, "symmetry": "A2g", "allowed_in": "neither Raman nor infrared", "gruneisen_parameter": -0.1, "slope_cm-1_per_GPa": -0.1, "kinetic_energy_and_motion": "Ge 51%, V 49%"}, {"frequency_cm-1": 186, "symmetry": "A2u", "allowed_in": "infrared", "gruneisen_parameter": 0.58, "slope_cm-1_per_GPa": 0.8, "kinetic_energy_and_motion": "V 68%, Ge 28%"}, {"frequency_cm-1": 193, "symmetry": "B2g", "allowed_in": "neither Raman nor infrared", "gruneisen_parameter": 0.94, "slope_cm-1_per_GPa": 1.4, "kinetic_energy_and_motion": "Ge 87%"}, {"frequency_cm-1": 202, "symmetry": "B1u", "allowed_in": "neither Raman nor infrared", "gruneisen_parameter": 0.93, "slope_cm-1_per_GPa": 1.4, "kinetic_energy_and_motion": "Ge 72%, V 21%"}, {"frequency_cm-1": 205, "symmetry": "B1g", "allowed_in": "neither Raman nor infrared", "gruneisen_parameter": 0.06, "slope_cm-1_per_GPa": 0.1, "kinetic_energy_and_motion": "V 100%"}, {"frequency_cm-1": 209, "symmetry": "B2u", "allowed_in": "neither Raman nor infrared", "gruneisen_parameter": 0.55, "slope_cm-1_per_GPa": 0.9, "kinetic_energy_and_motion": "V 52%, Ge 48%"}, {"frequency_cm-1": 212, "symmetry": "A1g", "allowed_in": "Raman", "gruneisen_parameter": 1.07, "slope_cm-1_per_GPa": 1.7, "kinetic_energy_and_motion": "Ge 92%"}, {"frequency_cm-1": 222, "symmetry": "E2g", "allowed_in": "Raman", "gruneisen_parameter": 1.03, "slope_cm-1_per_GPa": 1.7, "kinetic_energy_and_motion": "Ge 71%, V 29%"}, {"frequency_cm-1": 228, "symmetry": "E1g", "allowed_in": "Raman", "gruneisen_parameter": 1.19, "slope_cm-1_per_GPa": 2.0, "kinetic_energy_and_motion": "V 95%"}, {"frequency_cm-1": 229, "symmetry": "E2u", "allowed_in": "neither Raman nor infrared", "gruneisen_parameter": 2.03, "slope_cm-1_per_GPa": 3.5, "kinetic_energy_and_motion": "V 82%"}, {"frequency_cm-1": 234, "symmetry": "A2u", "allowed_in": "infrared", "gruneisen_parameter": 0.92, "slope_cm-1_per_GPa": 1.6, "kinetic_energy_and_motion": "V 73%, Ge 27%"}, {"frequency_cm-1": 237, "symmetry": "E1u", "allowed_in": "infrared", "gruneisen_parameter": 0.53, "slope_cm-1_per_GPa": 0.9, "kinetic_energy_and_motion": "V 67%, Ge 29%"}, {"frequency_cm-1": 256, "symmetry": "A2g", "allowed_in": "neither Raman nor infrared", "gruneisen_parameter": 1.24, "slope_cm-1_per_GPa": 2.4, "kinetic_energy_and_motion": "V 79%, Ge 21%"}, {"frequency_cm-1": 262, "symmetry": "E2g", "allowed_in": "Raman", "gruneisen_parameter": 0.5, "slope_cm-1_per_GPa": 1.0, "kinetic_energy_and_motion": "V 100%"}, {"frequency_cm-1": 263, "symmetry": "B2g", "allowed_in": "neither Raman nor infrared", "gruneisen_parameter": 2.01, "slope_cm-1_per_GPa": 3.9, "kinetic_energy_and_motion": "V 87%"}, {"frequency_cm-1": 276, "symmetry": "E1u", "allowed_in": "infrared", "gruneisen_parameter": 1.61, "slope_cm-1_per_GPa": 3.3, "kinetic_energy_and_motion": "V 68%, Ge 32%"}, {"frequency_cm-1": 287, "symmetry": "B2u", "allowed_in": "neither Raman nor infrared", "gruneisen_parameter": 1.76, "slope_cm-1_per_GPa": 3.7, "kinetic_energy_and_motion": "Ge 52%, V 48%"}, {"frequency_cm-1": 287, "symmetry": "E2u", "allowed_in": "neither Raman nor infrared", "gruneisen_parameter": null, "slope_cm-1_per_GPa": null, "kinetic_energy_and_motion": "V 97%"}, {"frequency_cm-1": 290, "symmetry": "E2g", "allowed_in": "Raman", "gruneisen_parameter": 1.75, "slope_cm-1_per_GPa": 3.8, "kinetic_energy_and_motion": "V 62%, Ge 38%"}, {"frequency_cm-1": 299, "symmetry": "E2g", "allowed_in": "Raman", "gruneisen_parameter": 1.52, "slope_cm-1_per_GPa": 3.4, "kinetic_energy_and_motion": "V 72%, Ge 28%"}, {"frequency_cm-1": 300, "symmetry": "A1g", "allowed_in": "Raman", "gruneisen_parameter": null, "slope_cm-1_per_GPa": null, "kinetic_energy_and_motion": "V 92%"}, {"frequency_cm-1": 311, "symmetry": "B1u", "allowed_in": "neither Raman nor infrared", "gruneisen_parameter": 0.38, "slope_cm-1_per_GPa": 0.9, "kinetic_energy_and_motion": "V 92%"}, {"frequency_cm-1": 326, "symmetry": "E1g", "allowed_in": "Raman", "gruneisen_parameter": 1.12, "slope_cm-1_per_GPa": 2.7, "kinetic_energy_and_motion": "V 84%, Ge 16%"}, {"frequency_cm-1": 327, "symmetry": "E1u", "allowed_in": "infrared", "gruneisen_parameter": 1.7, "slope_cm-1_per_GPa": 4.1, "kinetic_energy_and_motion": "V 51%, Ge 49%"}, {"frequency_cm-1": 349, "symmetry": "A2g", "allowed_in": "neither Raman nor infrared", "gruneisen_parameter": 1.09, "slope_cm-1_per_GPa": 2.8, "kinetic_energy_and_motion": "V 72%, Ge 28%"}, {"frequency_cm-1": 517, "symmetry": "B1u", "allowed_in": "neither Raman nor infrared", "gruneisen_parameter": -0.07, "slope_cm-1_per_GPa": -0.3, "kinetic_energy_and_motion": "B 76%, V 24%; stretches V–B"}, {"frequency_cm-1": 527, "symmetry": "A2u", "allowed_in": "infrared", "gruneisen_parameter": 0.32, "slope_cm-1_per_GPa": 1.2, "kinetic_energy_and_motion": "B 94%; stretches V–B"}, {"frequency_cm-1": 573, "symmetry": "E2u", "allowed_in": "neither Raman nor infrared", "gruneisen_parameter": null, "slope_cm-1_per_GPa": null, "kinetic_energy_and_motion": "B 96%; stretches V–B"}, {"frequency_cm-1": 623, "symmetry": "E1u", "allowed_in": "infrared", "gruneisen_parameter": 0.72, "slope_cm-1_per_GPa": 3.3, "kinetic_energy_and_motion": "B 90%; stretches V–B"}], "bulk_modulus_GPa": 134, "percent_change_of_axes_for_1_percent_of_volume": {"a": 0.37, "c": 0.27}}, "ground_state": {"method": "r²SCAN", "program": "dft", "energy_above_hull_meV_per_atom": 9, "magnetic_order": "antiferromagnetic"}, "notes_on_the_results": {"notes": ["The lines at 287, 300 and 573 cm⁻¹ move too unevenly on the two sides to have a single slope. Squeezing and stretching give Grüneisen parameters of −0.01 and 0.81 at 287 cm⁻¹; −0.01 and 0.72 at 300 cm⁻¹; −0.25 and 0.14 at 573 cm⁻¹. Any other figure for such a line is the mean of the two sides', and counts as no value.", "If it's really a metal, free electrons largely hide the infrared lines.", "A separate calculation of its harmonic spectrum, by frozen waves, found no imaginary mode at its own wavevectors.", "The remaining notes are on the crystal's structure and ground state.", "DFT often gives a metal weak moments that the real one lacks, so this one's may not be real."]}, "run_times": {"this_property": ["r²SCAN relaxation in a fixed cell, 9 runs (18 atoms, 490 k-points, spin-polarised): from 80 s (2 steps) to 2.9 min (4 steps) on 16 vCPUs (AMD EPYC), summing to 20 min.", "r²SCAN finite-difference Γ-point phonons with their ground state, 3 runs (18 atoms, 490 k-points, spin-polarised): 56 to 82 min each on 16 vCPUs (AMD EPYC), summing to 3.6 h.", "Together these used 63 vCPU-hours."]}}